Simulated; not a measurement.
{"formula": "Sr2Zn4InGe3", "space_group": "P-4m2", "property": "relaxed structure and formation energy", "method": {"name": "r²SCAN", "program": "dft", "known_error": "On alloys and other crystals with few anions or none in our tests, it missed measured formation enthalpies by 0.05 eV per atom and volumes by 1.5% on average. Its competing phases and elements may have used any of our builds. Put on one zero, their energies agreed within 0.13 meV per atom in nine of ten, but about one magnetic run in fifty ended in another state."}, "notes": ["A learned potential took the relaxation's first steps, and DFT finished it. No distortion of lower symmetry was looked for, except any that an order of spins or orbitals brings, so the crystal may be unstable against one.", "The hull is built from a list of measured and predicted phases of these elements, in the same method. Most of those were relaxed by a learned potential and then loosely by DFT, which in a few left the potential's cell as it was.", "The states at the Fermi level are averaged over about 0.1 eV.", "A label such as Zn1 counts that element's sites, in the structure's order.", "Our list of phases has no other structure of this formula, so none was compared."], "structure": {"cell": {"a": 4.375, "c": 10.95}, "sites": [["Sr", "2g", 0, 0.5, 0.2384], ["Zn", "1a", 0, 0, 0], ["Zn", "1b", 0.5, 0.5, 0], ["Zn", "2g", 0, 0.5, 0.6446], ["In", "1c", 0.5, 0.5, 0.5], ["Ge", "1d", 0, 0, 0.5], ["Ge", "2g", 0, 0.5, 0.8706]], "relaxed_in": "r²SCAN", "before_relaxation": {"source": "a calculated one from the Alexandria database", "space_group": "P-4m2", "cell": {"a": 4.437, "c": 10.998}, "sites": [["Sr", "2g", 0, 0.5, 0.24], ["Zn", "1a", 0, 0, 0], ["Zn", "1b", 0.5, 0.5, 0], ["Zn", "2g", 0, 0.5, 0.6428], ["In", "1c", 0.5, 0.5, 0.5], ["Ge", "1d", 0, 0, 0.5], ["Ge", "2g", 0, 0.5, 0.8708]]}}, "values": {"formation_energy_eV_per_atom": -0.42, "energy_above_hull_meV_per_atom": 2, "cohesive_energy_eV_per_atom": 2.77, "band_gap_eV": 0.0, "states_at_fermi_level_per_eV_per_atom": 0.21, "unenhanced_sommerfeld_coefficient_mJ_per_K2_per_mol_of_atoms": 0.49, "density_g_per_cm3": 6.1, "volume_Å3_per_atom": 20.96, "magnetic_order": "none", "dimensions_of_bonding": 3, "is_polar": false, "nearest_neighbours_Å": {"Zn–Ge": 2.47, "Zn–In": 2.7, "Sr–Ge": 3.32}, "neighbours": {"Sr": "6 Ge (4 at 3.32 and 2 at 3.60 Å), 8 Zn (4 at 3.35 and 4 at 3.41 Å) and 2 In at 3.60 Å [1 more Ge at 4.03 Å]", "Zn1 and Zn2": "4 Ge at 2.61 Å, 4 Zn at 3.09 Å and 4 Sr at 3.41 Å", "Zn3": "3 Ge (1 at 2.47 and 2 at 2.70 Å), 2 In at 2.70 Å and 4 Sr at 3.35 Å", "In": "4 Zn at 2.70 Å, 4 Ge at 3.09 Å and 4 Sr at 3.60 Å [distorted cuboctahedron]", "Ge1": "4 Zn at 2.70 Å, 4 In at 3.09 Å and 4 Sr at 3.60 Å [distorted cuboctahedron]", "Ge2": "5 Zn (1 at 2.47 and 4 at 2.61 Å) and 4 Sr at 3.32 Å"}, "lowest_mixture_of_other_formulas": [{"formula": "SrZn2Ge2", "space_group": "P4/nmm", "share_of_atoms": 0.693, "formation_energy_eV_per_atom": -0.422, "structure_is_by_analogy": true}, {"formula": "SrZnIn3", "space_group": "I4mm", "share_of_atoms": 0.167, "formation_energy_eV_per_atom": -0.421, "structure_is_from": "the Materials Project"}, {"formula": "Sr4Zn51", "space_group": "R-3", "share_of_atoms": 0.072, "formation_energy_eV_per_atom": -0.219, "structure_is_from": "the Materials Project"}, {"formula": "SrZnGe", "space_group": "P6_3/mmc", "share_of_atoms": 0.069, "formation_energy_eV_per_atom": -0.63, "structure_is_by_analogy": true}], "energy_above_that_mixture_meV_per_atom": 2}, "notes_on_the_results": {"notes": ["The formation energy is relative to fcc Sr (ferromagnetic in r²SCAN, unlike the real metal; the moments lower that metal by about 8 meV per Sr atom), hcp Zn, tetragonal In and diamond Ge.", "No lower state came from starting with parallel spins."]}, "run_times": {"relaxation_and_ground_state": ["The learned potential PET-MAD, first guess at the structure, which DFT may not use (10 atoms): 11 s on 4 vCPUs (AMD EPYC).", "r²SCAN single point, 5 runs (10 atoms): from 10 s (144 k-points, light settings) to 24 s (432 k-points) on 4 vCPUs (AMD EPYC), summing to 82 s.", "r²SCAN relaxation, 2 runs (10 atoms, 5 steps): 12 s (196 k-points) and 15 s (432 k-points) on 16 vCPUs (AMD EPYC).", "r²SCAN single point with band energies (10 atoms, 256 k-points, bands at 121 k-points): 16 s on 16 vCPUs (AMD EPYC).", "Together these used 18 vCPU-minutes."]}}